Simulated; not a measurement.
{"formula": "LaPtAu", "space_group": "C2/m", "property": "Bader charges", "method": {"name": "r²SCAN, with Bader's analysis of the density", "program": "our DFT code", "known_error": "In our tests on over 100 crystals, our DFT code's and VASP's mean charges of an element differed by 0.01 e in the median, and by about 0.3 e at most, in perchlorates, where our DFT code's match a calculation with all the electrons."}, "notes": ["A Bader charge is not an oxidation state: in a salt it's usually smaller, and in an alloy it also counts how the atoms share the space.", "Our own script averages the atoms' charges, and gives any maximum of the density on a bond between two like atoms of a non-metal or metalloid to those atoms.", "Electrons between the atoms, as in an electride, count as an atom's unless the density has a maximum there.", "The values leave out spin–orbit coupling."], "caution": "The crystal's structure or ground state is in some doubt; see the notes after the results.", "structure": {"cell": {"a": 10.507, "b": 4.26, "c": 7.458, "beta": 124.69}, "sites": [["La", "4i", 0.0509, 0, 0.2997], ["Pt", "4i", 0.3485, 0, 0.3325], ["Au", "4i", 0.3372, 0, 0.922]], "relaxed_in": "r²SCAN", "starting_structure": "a calculated one from the Alexandria database"}, "values": {"mean_charges_e": {"La": 1.65, "Pt": -0.99, "Au": -0.66}, "mean_basin_volumes_Å3": {"La": 20.7, "Pt": 23.9, "Au": 24.0}}, "ground_state": {"method": "r²SCAN", "program": "our DFT code", "energy_above_hull_meV_per_atom": 19, "magnetic_order": "none"}, "notes_on_the_results": {"notes": ["The remaining notes are on the crystal's structure and ground state.", "The crystal lies 19 meV per atom above another structure of this formula, one from our own calculations in space group Pnma."]}, "run_times": {"this_property": ["Our DFT code, r²SCAN single point with Bader charges (6 atoms, 672 k-points): 47 s on 4 vCPUs (Intel Xeon)."]}}